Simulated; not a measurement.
{"formula": "Mn5Si3", "space_group": "P6_3/mcm", "property": "magnetic moments under pressure", "method": {"name": "r²SCAN, from cells of slightly less and more volume with the shape and atoms relaxed, at 0 K", "program": "dft", "known_error": "In our tests of r²SCAN on three strongly magnetic metals, the net moment's fall with pressure was within 12% of the measured one in two of them, but three times too small in YFe₂, and in 29 crystals whose d ln m/d ln V was 1 or more, another meta-GGA found no magnetic order in half, and typically differed by a factor of two in the rest."}, "notes": ["r²SCAN can give V, Cr or Mn moments that are too large, or that the real metal lacks, and may then make it far too soft. In one test, on ten metals in which a third or more of the atoms were of those elements and had at least 1 μB, three bulk moduli were 24 to 43% below the measured ones, and the rest within 18%.", "The remaining notes are on the crystal's structure and ground state.", "r²SCAN can give a metal moments that are too large, or that the real one lacks, and can choose the wrong order.", "r²SCAN's large moments on Mn made several metals' volumes over 5% too large in our tests."], "structure": {"cell": {"a": 6.961, "c": 4.822}, "sites": [["Mn", "4d", "1/3", "2/3", 0], ["Mn", "6g", 0.2428, 0, 0.25], ["Si", "6g", 0.5999, 0, 0.25]], "relaxed_in": "r²SCAN", "starting_structure": "a measured one from the Crystallography Open Database"}, "values": {"log_moment_slope_with_log_volume": 0.75, "hydrostatic_bulk_modulus_GPa": 149}, "ground_state": {"method": "r²SCAN", "program": "dft", "energy_above_hull_meV_per_atom": 0, "magnetic_order": "ferromagnetic"}, "notes_on_the_results": {"notes": ["With 2% less and more volume (steps of 0.02 in ln V), and the shape and atoms relaxed, in the same magnetic order, the pressure changes by +3.04 and −2.93 GPa, which is a bulk modulus of 149 GPa. Each 1% of volume changes a by 0.32% and c by 0.36%.", "The integral of the spin density's size, which is 1.99 μB per atom, changes by −1.62% when squeezed and by +1.39% when stretched, so d ln m/d ln V is 0.75. The net moment changes by −0.189 and +0.140 μB per formula unit."]}, "run_times": {"this_property": ["r²SCAN relaxation in a fixed cell, 5 runs (16 atoms, 490 k-points, spin-polarised): from 47 s to 75 s (both of those: 2 steps) on 16 vCPUs, summing to 5.1 min."]}}